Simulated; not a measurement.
{"formula": "Cs3SrHg2F9", "space_group": "P-3m1", "property": "electric field gradients and quadrupole couplings", "method": {"name": "r²SCAN", "program": "dft", "known_error": "These runs use's own PAW data, which differ from the ground state's."}, "notes": ["The gradients are for atoms at rest. Vzz is the tensor's principal value of largest size. A coupling is the size of eQVzz/h, for the isotope's tabulated quadrupole moment Q (Stone, IAEA, INDC(NDS)-0833, 2021). A site's number counts its element's sites in the structure's order.", "Spin–orbit coupling is left out, which can move the gradients at and beside Hg. In our tests it moved some heavy elements' by next to nothing, and Bi's in Bi₂Se₃ by over half.", "We haven't compared a gradient at Hg with measurement, so the known error doesn't cover it.", "The remaining notes are on the crystal's structure and ground state.", "The gap of a halide in r²SCAN is typically 25 to 35% too narrow, by our tests.", "With spin–orbit coupling a gap in r²SCAN is usually too narrow, so it needn't be nearer the real one than the gap without."], "structure": {"cell": {"a": 6.561, "c": 8.061}, "sites": [["Cs", "1a", 0, 0, 0], ["Cs", "2d", "1/3", "2/3", 0.3225], ["Sr", "1b", 0, 0, 0.5], ["Hg", "2d", "1/3", "2/3", 0.836], ["F", "3e", 0.5, 0, 0], ["F", "6i", 0.1691, 0.8309, 0.6722]], "relaxed_in": "r²SCAN", "starting_structure": "a calculated one from the Alexandria database"}, "values": {"sites": {"Cs1": {"Vzz_1e21_V_per_m2": 1.45, "asymmetry": 0.0, "isotope": "133Cs", "quadrupole_coupling_size_MHz": 0.121, "highest_NQR_line_MHz": 0.026}, "Cs2": {"Vzz_1e21_V_per_m2": -0.48, "asymmetry": 0.0, "isotope": "133Cs", "quadrupole_coupling_size_MHz": 0.04, "highest_NQR_line_MHz": 0.008}, "Sr": {"Vzz_1e21_V_per_m2": -0.66, "asymmetry": 0.0, "isotope": "87Sr", "quadrupole_coupling_size_MHz": 4.9, "highest_NQR_line_MHz": 0.816}, "Hg": {"Vzz_1e21_V_per_m2": 0.43, "asymmetry": 0.0, "Vzz_axis": "along c", "isotope": "201Hg", "quadrupole_coupling_size_MHz": 4.06, "highest_NQR_line_MHz": 2.03}, "F1": {"Vzz_1e21_V_per_m2": 11.6, "asymmetry": 0.0}, "F2": {"Vzz_1e21_V_per_m2": 5.82, "asymmetry": 0.01}}}, "ground_state": {"method": "r²SCAN", "program": "dft", "energy_above_hull_meV_per_atom": 16, "magnetic_order": "none"}, "run_times": {"this_property": ["r²SCAN single point with electric field gradients (15 atoms, 144 k-points): 20 s on 4 vCPUs (Intel Xeon)."]}}